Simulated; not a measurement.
{"formula": "VNiSb", "space_group": "P4/nmm", "property": "Mössbauer parameters", "of": {"nucleus": "121Sb"}, "method": {"name": "r²SCAN", "program": "dft", "known_error": "In our tests its isomer shifts missed 16 measured ones by 0.5 mm/s on average, and its quadrupole couplings missed 83 measured ones of various elements, three of them Sb's, by 10% in the median."}, "notes": ["The parameters are for atoms at rest. Velocities are for the γ ray of 37.13 keV. The coupling is eQVzz, for the ground level's tabulated quadrupole moment Q of −543 mb (Stone, IAEA, INDC(NDS)-0833, 2021).", "The hyperfine field rests on the calculated magnetic order, leaves out its orbital and dipolar parts, and isn't given as a value. At Sb in Pd₂MnSb it was 15% too large (Phys. Rev. C 13, OSTI 7362589).", "The isomer shift is against InSb, from the density at the nucleus by a straight line that is fitted to the measured shifts of 16 sites. In our tests that line put InSb itself at +0.47 mm/s, and not at zero. How well it ranks similar crystals hasn't been tested.", "Spin–orbit coupling is left out, which can move the gradients at and beside Sb. In our tests it moved some heavy elements' by next to nothing, and Bi's in Bi₂Se₃ by over half.", "The gradients are those of the magnetic state, whose order, uneven filling of the orbitals or slight distortion can give a site a gradient or an asymmetry that the structure's symmetry forbids.", "The remaining notes are on the crystal's structure and ground state.", "r²SCAN can give a metal moments that are too large, or that the real one lacks, and can choose the wrong order."], "values": {"sites": {"Sb": {"isomer_shift_mm_per_s": 1.39, "quadrupole_coupling_mm_per_s": 4.25, "Vzz_1e21_V_per_m2": -9.69, "asymmetry": 0, "Vzz_axis": "along c (towards a neighbouring Ni)", "contact_hyperfine_field_T": null}}}, "structure": {"origin_choice": 2, "cell": {"a": 3.774, "c": 6.558}, "sites": [["V", "2a", 0.75, 0.25, 0], ["Ni", "2c", 0.25, 0.25, 0.2831], ["Sb", "2c", 0.25, 0.25, 0.6797]], "relaxed_in": "r²SCAN", "starting_structure": "a calculated one from the Alexandria database"}, "ground_state": {"method": "r²SCAN", "program": "dft", "energy_above_hull_meV_per_atom": 6, "magnetic_order": "antiferromagnetic"}, "notes_on_the_results": {"notes": ["At Sb the calculation gives a contact hyperfine field of zero.", "By Löwdin's projections, Sb's valence shell holds 1.66 s and 3.68 p electrons, of which the p orbital along the axis of Vzz holds 1.29 electrons, and the two across it 1.20 each on average. These counts move charge from anions to cations, so they compare only between sites with like neighbours, and to about 0.03 electron. In our tests an imbalance of under 0.2 electron followed the gradient poorly. In a few test crystals an s electron was worth about −19 mm/s of shift, and a p electron +1."]}, "run_times": {"this_property": ["r²SCAN single point with electric field gradients, 2 runs (12 atoms, spin-polarised): 20 s (486 k-points) and 32 s (972 k-points) on 16 vCPUs (AMD EPYC).", "r²SCAN single point (12 atoms, 486 k-points, spin-polarised): 24 s on 16 vCPUs (AMD EPYC).", "Together these used 20 vCPU-minutes."]}}